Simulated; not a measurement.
{"film": "amorphous Ga–Zn oxide (Ga:Zn = 2:1)", "defect": "an oxygen vacancy", "method": "Plane-wave PAW DFT in VASP 6.6.1, with the potentials In_d, Ga_d_GW, Zn, O and H, at 450 eV, in a periodic amorphous cell of about 72 metal atoms, made self-consistent at the one k-point (¼, ¼, ¼). Each run begins with a rough one in PBEsol, which in a charged cell gives a BRMIX warning, as it starts from neutral atoms. Every run is a single point at a structure that r²SCAN relaxed in our DFT code, in a cell that a learned potential had quenched. A defect's structure is a minimum from a search about one site. It needn't be the lowest there, nor its charge the stable one. The cell has one defect for about 100 O, and a uniform background cancels any charge. Its O are matched to the perfect film's by the least movement, which also names any vacant site, and a distance from the defect is from the nearest of that site and its H. r²SCAN and LAK are meta-GGAs, and HSE06 is a screened hybrid. A quadrupole coupling, as NMR sees it, is C_Q = eQV_zz/h, where V_zz is the largest principal value in size of the electric field gradient at the nucleus, with the atoms at rest and no spin. η is that tensor's asymmetry, from 0 to 1, and near 1 the sign of C_Q means little. Q is 2.85783 for ²H, −25.58 for ¹⁷O, 772 for ¹¹⁵In, 107 for ⁷¹Ga and 122 for ⁶⁷Zn, in mb (Pyykkö, Mol. Phys. 116, 1328, 2018), the last good to 8%. The cores are frozen, so their polarisation is left out. The atoms described are any H, any hydroxyl's O, the nearest metal to any H on metal and, where electrons are trapped, the nearby metal or pair of metals whose spheres gain most s electrons in r²SCAN. Beside an H, those must also match the metals that hold the electrons in our DFT code. If that leaves no O or no metal, the most changed one is added, which is that within 4 Å whose 1s level the defect moves most, up or down. In, Ga and Zn count as bonded to O within 2.65, 2.35 and 2.5 Å, and to H within 2.45, 2.2 and 2.25, and H to O within 1.3.", "film's_making": "The film is modelled by 8 cubic, periodic and stoichiometric cells of 168 atoms, with no surface and no hydrogen of their own. A learned potential cooled each from a melt, at 10 K/ps from 1,900 to 700 K, at no pressure. r²SCAN relaxed the cells to zero pressure, though a cube keeps a shear stress of about 1 GPa, and aged them: it put a vacancy (neutral, and +2) or a proton at each O, or a hydride beside each metal atom, relaxed, undid that and relaxed again, and kept any form that was over 0.04 eV lower with no O–O or metal–metal bond. A wider search can still find lower ones. A sputtered or ALD film isn't made so, and its structure may differ.", "known_errors": "Against PySCF's r²SCAN with all electrons in 11 small molecules, the gradients at In, Ga and Zn were on average 10 to 12% too small with the usual potentials, and 2 to 4% with semicore ones, which free the next s and p shells. With either they were about 4% too small at O, and 3% too large at H. In four cells of amorphous InGaZnO₄, semicore potentials raised In's by 10%, Ga's by 9% and Zn's by 4%. No value here is corrected for that. In five defects' cells with the usual potentials, a cutoff of 600 eV or four k-points moved an element's in r²SCAN by under 1% on average. No larger cell was tried, and no second code has repeated a film.", "lab_check": "Against seven measured couplings of Zn, Ga and O in crystalline oxides and hydroxides, r²SCAN's median miss was 20%, which misses our bar of 15%, LAK's 20% and HSE06's 18%. r²SCAN's were 20 to 26% too small at three Ga, 43% at the one Zn, and up to 17% too large at three O. With semicore potentials, which we tried afterwards, its median miss was 18%. We found none at In or H, or in a film.", "series": "Quadrupole couplings: oxygen vacancies in amorphous Ga–Zn oxide (Ga:Zn = 2:1)", "cell": {"name": "cell 3, site 103", "atoms_with_no_defect": "Ga48 Zn24 O96", "side_Å": 12.69, "film's_density_g/cm³": 5.08}, "charge": "0", "metals_about_the_vacant_site_in_the_perfect_film": "Ga2Zn", "atoms_within_4_Å_of_the_defect_or_described_below,_by_their_numbers_in_this_cell,_xyz_in_Å": "the vacant site: 0.00 0.00 0.00; Ga 30: -0.37 1.17 0.82; Ga 6: -0.55 -1.37 0.24; Zn 57: 2.15 0.85 -0.34; O 138: -1.09 -1.72 -1.54; O 160: 0.75 2.36 -0.80; O 163: 1.73 1.47 1.50; O 158: 0.72 -2.72 0.56; Ga 42: -2.04 -0.28 -2.09; O 144: 2.83 -0.97 -0.02; O 88: -1.72 2.44 0.40; O 77: -0.64 1.22 2.70; O 162: -1.15 1.27 -2.67; O 85: -3.12 0.09 -0.62; O 111: 1.86 0.60 -2.57; O 102: -1.67 -2.37 1.48; Ga 41: 2.20 -1.98 1.43; Ga 25: 0.56 1.97 -2.64; Zn 49: 1.16 0.70 3.21; O 112: 1.36 -1.26 2.98; Ga 11: -3.39 1.85 -0.06", "nuclei": [{"nucleus": "¹⁷O of atom 102", "is": "the most changed O within 4 Å", "neighbours_(and_how_many_O_each_metal_has)": "Ga at 1.84 Å (4 O), Ga at 1.95 Å (3 O), Zn at 2.03 Å (4 O), Zn at 2.38 Å (5 O)", "from_the_defect_Å": 3.26, "in_the_perfect_film": "Ga at 1.85 Å (4 O), Ga at 1.91 Å (4 O), Zn at 2.07 Å (4 O), Zn at 2.36 Å (5 O)", "moved_from_there_Å": 0.1, "in_the_perfect_film_in_r²SCAN": {"C_Q_MHz": -4.22, "η": 0.62}, "C_Q_MHz": {"r²SCAN": -3.68, "LAK": -3.46, "HSE06": -3.87}, "η": {"r²SCAN": 0.81, "LAK": 0.8, "HSE06": 0.78}}, {"nucleus": "⁷¹Ga of atom 30", "is": "a metal with a share of the trapped electrons", "neighbours": "O at 1.90, 1.90, 2.23 and 2.30 Å; nearest metal Ga at 2.62 Å", "from_the_defect_Å": 1.48, "in_the_perfect_film": "O at 1.85, 1.87, 1.89, 2.05 and 2.07 Å; nearest metal Zn at 2.72 Å", "moved_from_there_Å": 0.49, "s_electrons_gained_in_r²SCAN": 0.11, "in_the_perfect_film_in_r²SCAN": {"C_Q_MHz": 19.3, "η": 0.37}, "C_Q_MHz": {"r²SCAN": 25.6, "LAK": 26.3, "HSE06": 26.4}, "η": {"r²SCAN": 0.87, "LAK": 0.92, "HSE06": 0.87}}, {"nucleus": "⁷¹Ga of atom 6", "is": "a metal with a share of the trapped electrons", "neighbours": "O at 1.88, 1.89 and 1.95 Å; nearest metal Ga at 2.62 Å", "from_the_defect_Å": 1.5, "in_the_perfect_film": "O at 1.83, 1.85, 1.86 and 1.91 Å; nearest metal Zn at 2.78 Å", "moved_from_there_Å": 0.4, "s_electrons_gained_in_r²SCAN": 0.08, "in_the_perfect_film_in_r²SCAN": {"C_Q_MHz": -15.1, "η": 0.97}, "C_Q_MHz": {"r²SCAN": 17.6, "LAK": 18.3, "HSE06": 18.4}, "η": {"r²SCAN": 0.74, "LAK": 0.82, "HSE06": 0.77}}], "other_atoms_within_4_Å": {"columns": "the atom (and its neighbours), its distance from the defect in Å, C_Q in MHz in the perfect film in r²SCAN, the same here in r²SCAN, LAK and HSE06, and η here in r²SCAN", "rows": ["Zn 57 (5 O, was 6 O) 2.34 12.0 14.9 15.2 15.1 0.40", "O 138 (Ga2Zn) 2.55 5.33 5.16 4.74 5.41 0.23", "O 160 (Ga3Zn) 2.60 5.02 4.31 4.11 4.45 0.59", "O 163 (Ga2Zn2) 2.72 -2.52 3.63 3.40 3.78 0.68", "O 158 (Ga2Zn) 2.87 4.88 5.17 4.92 5.29 0.07", "Ga 42 (4 O) 2.94 18.8 -17.7 -17.6 -18.4 0.99", "O 144 (Ga2Zn) 3.00 -4.73 4.96 4.70 5.10 0.84", "O 88 (Ga3) 3.01 5.63 5.77 5.38 5.96 0.27", "O 77 (Ga2Zn) 3.03 4.39 -4.64 -4.34 -4.84 0.93", "O 162 (Ga3) 3.17 -4.12 -4.08 -3.84 -4.25 0.95", "O 85 (Ga3) 3.18 4.99 4.92 4.63 5.09 0.58", "O 111 (Ga3Zn) 3.23 3.68 3.52 3.33 3.68 0.31", "Ga 41 (4 O) 3.29 -12.9 -14.9 -14.8 -15.4 0.85", "Ga 25 (4 O) 3.34 -12.3 -13.6 -13.7 -14.0 0.68", "Zn 49 (4 O) 3.49 18.3 -19.2 -19.4 -20.2 0.70", "O 112 (GaZn3) 3.51 3.34 2.75 2.62 2.83 0.88", "Ga 11 (4 O) 3.86 14.3 15.2 15.4 15.8 0.31"]}, "run_times": ["r²SCAN ground state, with core levels and field gradients, in VASP, 2 runs (167 to 168 atoms): 557 to 660 s each on 16 vCPUs (AMD EPYC, Intel Xeon).", "LAK ground state, with core levels and field gradients, in VASP (167 atoms): 635 s on 16 vCPUs (AMD EPYC).", "HSE06 ground state, with core levels and field gradients, in VASP (167 atoms): 3,123 s on 16 vCPUs (Intel Xeon)."]}